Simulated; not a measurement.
{"formula": "Ca4SbTe3", "space_group": "Pm-3m", "property": "relaxed structure and formation energy", "method": {"name": "r²SCAN+rVV10", "program": "dft"}, "notes": ["A learned potential took the relaxation's first steps, and DFT finished it. No distortion of lower symmetry was looked for, except any that an order of spins or orbitals brings, so the crystal may be unstable against one.", "The values with spin–orbit coupling rest on a further run, with no atom moved. All the others leave it out.", "The hull is built from a list of measured and predicted phases of these elements, in the same method. Most of those were relaxed by a learned potential and then loosely by DFT, which in a few left the potential's cell as it was.", "The states at the Fermi level are averaged over about 0.1 eV.", "A label such as Ca1 counts that element's sites, in the structure's order.", "The formation energy is relative to fcc Ca, rhombohedral Sb and trigonal Te.", "Our list of phases has no other structure of this formula, so none was compared."], "values": {"formation_energy_eV_per_atom": -1.613, "energy_above_hull_meV_per_atom": 105, "cohesive_energy_eV_per_atom": 4.01, "band_gap_eV": 0.0, "states_at_fermi_level_per_eV_per_atom": 0.54, "unenhanced_sommerfeld_coefficient_mJ_per_K2_per_mol_of_atoms": 1.27, "density_g_per_cm3": 4.32, "volume_Å3_per_atom": 31.96, "magnetic_order": "none", "formation_energy_with_spin_orbit_eV_per_atom": -1.614, "band_gap_with_spin_orbit_eV": 0.0, "states_at_fermi_level_with_spin_orbit_per_eV_per_atom": 0.42, "dimensions_of_bonding": 3, "is_polar": false, "nearest_neighbours_Å": {"Ca–Sb": 3.17, "Ca–Te": 3.17}, "neighbours": {"Ca1": "6 Te at 3.17 Å [CaTe₆ octahedron]", "Ca2": "2 Sb at 3.17 Å and 4 Te at 3.17 Å", "Sb": "6 Ca at 3.17 Å [octahedron]", "Te": "6 Ca at 3.17 Å"}, "lowest_mixture_of_other_formulas": [{"formula": "CaTe", "space_group": "Fm-3m", "share_of_atoms": 0.75, "formation_energy_eV_per_atom": -1.927, "structure_is_from": "the Materials Project"}, {"formula": "CaSb", "space_group": "P-62m", "share_of_atoms": 0.25, "formation_energy_eV_per_atom": -1.09, "structure_is_by_analogy": true}], "energy_above_that_mixture_meV_per_atom": 105}, "structure": {"cell": {"a": 6.347}, "sites": [["Ca", "1a", 0, 0, 0], ["Ca", "3c", 0, 0.5, 0.5], ["Sb", "1b", 0.5, 0.5, 0.5], ["Te", "3d", 0.5, 0, 0]], "relaxed_in": "r²SCAN+rVV10", "before_relaxation": {"source": "a calculated one from the Alexandria database", "space_group": "Pm-3m", "cell": {"a": 6.395}, "sites": [["Ca", "1a", 0, 0, 0], ["Ca", "3c", 0, 0.5, 0.5], ["Sb", "1b", 0.5, 0.5, 0.5], ["Te", "3d", 0.5, 0, 0]]}}, "notes_on_the_results": {"notes": ["Through its 6 Te, Ca1 shares edges with 12 Ca, and corners with 6 Ca (Ca–Te–Ca 180°). Through its 4 Te, Ca2 shares edges with 4 Ca, and corners with 12 Ca (Ca–Te–Ca 90 to 180°). That count leaves out Sb.", "Weak moments appear on a coarse mesh of k-points, but not on the finest."], "on_the_method": {"known_error": "On compounds with a large volume per atom in our tests, it missed measured formation enthalpies by 0.06 eV per atom and volumes by 1.7% on average. Its competing phases and elements may have used any of our builds. Put on one zero, their energies agreed within 0.13 meV per atom in nine of ten, but about one magnetic run in fifty ended in another state."}}, "run_times": {"relaxation_and_ground_state": ["The learned potential PET-MAD, first guess at the structure, which DFT may not use (8 atoms): 12 s on 4 vCPUs (Intel Xeon).", "r²SCAN+rVV10 single point, 7 runs: from 12 s (8 atoms, 128 k-points, light settings) to 46 s (16 atoms, 4×4×4 k-mesh, spin-polarised, light settings) on 4 vCPUs (Intel Xeon), summing to 2.3 min.", "r²SCAN+rVV10 single point, 6 runs (spin-polarised): from 10 s (8 atoms, 500 k-points) to 39 s (16 atoms, 64 k-points, light settings) on 16 vCPUs (Intel Xeon), summing to 1.9 min.", "r²SCAN+rVV10 relaxation, 2 runs (8 atoms, 128 k-points, spin-polarised, 4 steps): 7 s each on 16 vCPUs (Intel Xeon).", "r²SCAN+rVV10 single point with band energies (8 atoms, 256 k-points, bands at 44 k-points): 16 s on 4 vCPUs (Intel Xeon).", "r²SCAN+rVV10 single point with density of states (8 atoms, 5×5×5 k-mesh, 10×10×10 k-mesh for the density of states): 15 s on 4 vCPUs (Intel Xeon).", "r²SCAN+rVV10+SOC single point with density of states (8 atoms, 5×5×5 k-mesh, 10×10×10 k-mesh for the density of states): 30 s on 16 vCPUs (Intel Xeon).", "Together these used 53 vCPU-minutes."]}}